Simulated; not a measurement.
{"formula": "ScAl", "space_group": "Pm-3m", "property": "Bader charges", "method": {"name": "r²SCAN, with Bader's analysis of the density", "program": "our DFT code", "known_error": "In our tests on over 100 crystals, our DFT code's and VASP's mean charges of an element differed by 0.01 e in the median, and by about 0.3 e at most, in perchlorates, where our DFT code's match a calculation with all the electrons."}, "notes": ["A Bader charge is not an oxidation state: in a salt it's usually smaller, and in an alloy it also counts how the atoms share the space.", "Our own script averages the atoms' charges, and gives any maximum of the density on a bond between two like atoms of a non-metal or metalloid to those atoms.", "Electrons between the atoms, as in an electride, count as an atom's unless the density has a maximum there.", "The remaining notes are on the crystal's structure and ground state.", "A real form can lie above another if it is made at high pressure or temperature. DFT can also misrank two forms, as r²SCAN puts rutile above anatase, and hcp Co above bcc."], "caution": "The crystal's structure or ground state is in some doubt; see the notes after the results.", "structure": {"cell": {"a": 3.37}, "sites": [["Sc", "1a", 0, 0, 0], ["Al", "1b", 0.5, 0.5, 0.5]], "relaxed_in": "r²SCAN", "starting_structure": "a calculated one from the Open Quantum Materials Database"}, "values": {"mean_charges_e": {"Sc": 1.28, "Al": -1.28}, "mean_basin_volumes_Å3": {"Sc": 12.6, "Al": 25.7}}, "ground_state": {"method": "r²SCAN", "program": "our DFT code", "energy_above_hull_meV_per_atom": 6, "magnetic_order": "none"}, "notes_on_the_results": {"notes": ["The remaining notes are on the crystal's structure and ground state.", "The crystal's relaxation began in space group Pmma with 4 atoms in the primitive cell, and ended within 0.03 Å of the higher symmetry of space group Pm-3m.", "The crystal lies 6 meV per atom above another structure of this formula, one from OQMD in space group Pbam."]}, "run_times": {"this_property": ["Our DFT code, r²SCAN single point with Bader charges (2 atoms, 5,488 k-points): 7 s on 4 vCPUs (Intel Xeon)."]}}